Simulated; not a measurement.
{"material": "HfO2 with Mg on 6.25% of the cation sites and compensating vacancies on 3.12% of the O sites, as a (001) film at 0% biaxial strain", "series": ["HfO2 with n Mg on cation sites and n anion vacancies, in a cell of 32 formula units, as a (001) film at 0% strain: the number n changes", "Fluorite oxides with 2 Mg on cation sites and 2 anion vacancies, in a cell of 32 formula units, as a (001) film at 0% strain: the host changes", "HfO2 with 2 X on cation sites and 2 anion vacancies, in a cell of 32 formula units, as a (001) film at 0% strain: the element X changes", "HfO2 with 2 Mg on cation sites and 2 anion vacancies, in a cell of 32 formula units, as a (001) film: the strain changes"], "method": "Plane-wave PAW DFT in our DFT code, with static nuclei, in a neutral periodic cell of 32 formula units, Hf30Mg2O62. Structures were searched with the learned potential PET-MAD, which also proposed the steps, and relaxed on r²SCAN+rVV10's forces at the k-point (¼, ¼, ¼). Values in r²SCAN, PBEsol and LDA are each relaxed again in that functional, on its own lattice, and HSE06's are single points on the r²SCAN+rVV10 structures. Energies, gaps and charges are taken on four k-points that include Γ, after a search for lower electronic states, which also tries spin in the main method, and in the others if the gap is narrow. A gap is between the last filled and the first empty level there, a defect's included. The smooth cutoff is centred at 570 eV, or 510 eV in HSE06. The film is a bulk cell with no surfaces, whose plane is held at this strain from the same composition's stress-free polar phase (positive is tensile). It can stretch and shear out of that plane. The polar phase's long axis is a, its polar and spacer layers alternate along b, and its polar axis is c. Space groups are those of the pure oxides. The starting state was tested for a plateau by relaxing its atoms further, towards 0.001 eV/Å, and then its cell if they moved, and any fall of over 0.5 meV per formula unit was kept. The reversed states and any minimum on a route weren't tested so. The cations are in one fixed quasi-random arrangement. Coordinations are Hoppe's effective ones, with their weighted bond lengths. The dopants' and vacancies' sites aren't searched again in the reversed state, so it can differ in energy. Uniform reversal is a climbing elastic band on which the rows of anions along c are held in step, as is the ions' net shift along a and b. The atoms are otherwise free. A barrier is its top over the starting state. That top wasn't tested for a second unstable direction, so a lower way may lie beside it. The polarisation is half the charge that a reversal moves along c, by Berry phases. Those phases, and the images' and the reversed state's energies, are at (¼, ¼, ¼). The steepest slope is the field along c at which the band's own path would run downhill throughout. Nothing is relaxed in a field, so it only estimates the intrinsic coercive field. Real films switch by nuclei and moving walls, at lower fields. The free path holds no atoms, and its barrier depends on the cell's size. It was searched with PET-MAD, on which its way between the saddles rests. The other methods have only the saddle that is highest in the main one.", "known_errors": ["The checks against measurements give mean differences, for r²SCAN+rVV10 unless another method is named. Our marks were set beforehand. A value's is in brackets, and changes between compositions or stresses have to be within 50% of their size, with 80% going the right way.", "The polarisation by the tetragonal route, against spontaneous ones inferred from Y-doped HfO2 films: 12% off on 3 values (mark 20%). This met our marks.", "That polarisation, against √3 times the remanent one of (111) HfO2 films with Ce, Y or Zr: 2.1 times as large on 5 values (mark 20%); the changes are 46% off; 2 of 2 go the right way. This missed our marks. A remanent value counts only the part of a film that is polar and switches.", "The steepest slope of a uniform reversal's energy against its polarisation, on the route where it's least, against the coercive fields along c of (111) HfO2 films with Ce, Y or Zr: 7.7 times as large on 5 values (mark 50%). This missed our marks. Films switch by nuclei and moving walls.", "Barriers have no measured values. Other dopants weren't checked, nor the effects of vacancies or strain.", "VASP's r²SCAN+rVV10 differs by 4% on 22 barriers (of 74 meV per formula unit on average).", "In undoped crystals, on 24 barriers (of 106 meV per formula unit on average), the differences from the RPA are 5% for r²SCAN+rVV10, 7% for r²SCAN, 5% for PBEsol, 9% for LDA and 12% for HSE06.", "The free path is searched twice, the second time harder, and the lower sound one is kept. ", "Our DFT code warns that the Berry phases' mesh is coarse, but 2×2×4 k-points changed 15 polarisations by 0.3% at most.", "Another quasi-random arrangement of the dopants changed 48 uniform barriers by 11% on average, and 37 meV per formula unit at most."], "starting_state": {"r²SCAN+rVV10": {"a_b_c_A": [5.204, 5.024, 5.059], "angles_deg": [90.4, 90.2, 90.0], "volume_per_cation_site_A3": 33.07, "by_element": {"Mg": {"coordination": 5.2, "bond_A": 2.073, "bader_charge_e": 1.77}, "Hf": {"coordination": 6.6, "bond_A": 2.125, "bader_charge_e": 2.73}, "O": {"coordination": 3.4, "bond_A": 2.122, "bader_charge_e": -1.38}}, "mean_anion_shifts_from_fluorite_A": {"tetragonal_along_a": 0.314, "polar_along_c": 0.248, "antipolar_along_c": 0.257}, "mean_stress_in_the_plane_GPa": 0.1}, "gap_eV": {"r²SCAN+rVV10": 4.32, "HSE06": 5.46}}, "uniform_reversal": {"by the tetragonal structure": {"motion": "The threefold oxygens go back through their fluorite sites, and the same layers end polar.", "barrier_meV_per_formula_unit": {"r²SCAN+rVV10": 50.4, "r²SCAN": 51.0, "PBEsol": 47.2, "LDA": 45.3, "HSE06": 47.0}, "polarisation_uC_per_cm2": {"r²SCAN+rVV10": 46.5, "r²SCAN": 45.3, "PBEsol": 47.0, "LDA": 48.8}, "steepest_slope_as_a_field_there_and_back_MV_per_cm": {"r²SCAN+rVV10": [14.8, 11.8], "r²SCAN": [14.3, 10.7], "PBEsol": [14.3, 10.9], "LDA": [14.1, 11.2]}, "reversed_state's_energy_meV_per_formula_unit": {"r²SCAN+rVV10": 3.8, "r²SCAN": 3.1, "PBEsol": 3.0, "LDA": 4.1}, "r²SCAN+rVV10": {"tetragonal_minimum": "a distorted one, in which only 53% of the Hf and Zr that could have eight bonds keep them", "anions'_mean_travel_against_the_cations_A": 0.505, "effective_charge_of_an_anion_over_that_travel_e": -1.96, "images": {"charge_switched_uC_per_cm2": [0.0, 6.8, 15.3, 24.8, 31.4, 38.1, 44.7, 52.3, 62.4, 71.6, 79.8, 86.9, 93.0], "energy_meV_per_formula_unit": [0.0, 11.4, 36.3, 47.8, 43.8, 33.7, 26.8, 38.9, 50.4, 44.4, 30.2, 13.2, 3.8], "largest_force_left_eV_per_A": 0.05}}, "top": {"r²SCAN+rVV10": {"a_b_c_A": [5.204, 5.024, 5.06], "angles_deg": [90.2, 89.6, 90.0], "volume_per_cation_site_A3": 33.07, "by_element": {"Mg": {"coordination": 4.9, "bond_A": 2.117, "bader_charge_e": 1.77}, "Hf": {"coordination": 6.4, "bond_A": 2.122, "bader_charge_e": 2.73}, "O": {"coordination": 3.3, "bond_A": 2.124, "bader_charge_e": -1.38}}, "mean_anion_shifts_from_fluorite_A": {"tetragonal_along_a": 0.262, "polar_along_c": -0.086, "antipolar_along_c": -0.085}, "mean_stress_in_the_plane_GPa": 0.2}, "gap_eV": {"r²SCAN+rVV10": 4.75, "HSE06": 5.86}}}, "with the layers changing roles": {"motion": "The spacer layers turn polar as the polar ones turn into spacers. Halfway is the Pbcn structure, or the tetragonal one where the antipolar shift vanishes.", "barrier_meV_per_formula_unit": {"r²SCAN+rVV10": 67.8, "r²SCAN": 67.4, "PBEsol": 63.6, "LDA": 63.8, "HSE06": 65.7}, "polarisation_uC_per_cm2": {"r²SCAN+rVV10": 46.6, "r²SCAN": 45.1, "PBEsol": 46.8, "LDA": 48.6}, "steepest_slope_as_a_field_there_and_back_MV_per_cm": {"r²SCAN+rVV10": [13.4, 9.2], "r²SCAN": [13.7, 9.2], "PBEsol": [12.7, 8.4], "LDA": [12.5, 7.8]}, "reversed_state's_energy_meV_per_formula_unit": {"r²SCAN+rVV10": 37.9, "r²SCAN": 36.8, "PBEsol": 37.5, "LDA": 41.3}, "antipolar_shift_near_halfway_A": {"r²SCAN+rVV10": 0.0, "r²SCAN": -0.01, "PBEsol": 0.0, "LDA": 0.0}, "r²SCAN+rVV10": {"anions'_mean_travel_against_the_cations_A": 0.506, "effective_charge_of_an_anion_over_that_travel_e": -1.96, "images": {"charge_switched_uC_per_cm2": [0.0, 2.3, 5.5, 9.5, 14.3, 19.6, 25.8, 34.1, 39.0, 45.9, 53.0, 58.9, 65.0, 70.7, 75.9, 80.9, 85.5, 89.4, 93.2], "energy_meV_per_formula_unit": [0.0, 1.5, 6.9, 17.0, 30.1, 42.5, 51.1, 54.8, 54.6, 53.9, 55.1, 60.9, 66.4, 67.9, 64.2, 56.8, 48.4, 41.2, 37.9], "largest_force_left_eV_per_A": 0.08}}, "top": {"r²SCAN+rVV10": {"a_b_c_A": [5.204, 5.024, 5.057], "angles_deg": [90.2, 89.5, 90.0], "volume_per_cation_site_A3": 33.05, "by_element": {"Mg": {"coordination": 4.9, "bond_A": 2.097, "bader_charge_e": 1.77}, "Hf": {"coordination": 6.3, "bond_A": 2.116, "bader_charge_e": 2.73}, "O": {"coordination": 3.2, "bond_A": 2.118, "bader_charge_e": -1.38}}, "mean_anion_shifts_from_fluorite_A": {"tetragonal_along_a": 0.282, "polar_along_c": -0.128, "antipolar_along_c": 0.11}, "mean_stress_in_the_plane_GPa": -0.7}, "gap_eV": {"r²SCAN+rVV10": 4.58, "HSE06": 5.69}}}, "across the cation planes": {"motion": "The threefold oxygens go on through a plane of cations, by the Pbcm structure. That moves charge the opposite way to the other two routes.", "barrier_meV_per_formula_unit": {"r²SCAN+rVV10": 171.1, "r²SCAN": 180.0, "PBEsol": 168.3, "LDA": 167.7, "HSE06": 193.4}, "polarisation_uC_per_cm2": {"r²SCAN+rVV10": 69.4, "r²SCAN": 70.0, "PBEsol": 68.9, "LDA": 69.2}, "steepest_slope_as_a_field_there_and_back_MV_per_cm": {"r²SCAN+rVV10": [22.1, 16.8], "r²SCAN": [22.6, 17.4], "PBEsol": [22.2, 17.2], "LDA": [22.8, 17.6]}, "reversed_state's_energy_meV_per_formula_unit": {"r²SCAN+rVV10": 18.3, "r²SCAN": 18.1, "PBEsol": 17.0, "LDA": 18.6}, "r²SCAN+rVV10": {"anions'_mean_travel_against_the_cations_A": 0.736, "effective_charge_of_an_anion_over_that_travel_e": -2.01, "images": {"charge_switched_uC_per_cm2": [0.0, 8.5, 19.1, 32.6, 48.0, 65.4, 85.6, 103.5, 118.6, 130.4, 138.7], "energy_meV_per_formula_unit": [0.0, 15.9, 63.2, 117.1, 158.0, 171.1, 156.3, 114.7, 63.6, 30.2, 18.3], "largest_force_left_eV_per_A": 0.04}}, "top": {"r²SCAN+rVV10": {"a_b_c_A": [5.204, 5.024, 4.977], "angles_deg": [89.4, 90.0, 90.0], "volume_per_cation_site_A3": 32.53, "by_element": {"Mg": {"coordination": 5.4, "bond_A": 2.079, "bader_charge_e": 1.77}, "Hf": {"coordination": 6.1, "bond_A": 2.112, "bader_charge_e": 2.71}, "O": {"coordination": 3.2, "bond_A": 2.102, "bader_charge_e": -1.37}}, "mean_anion_shifts_from_fluorite_A": {"tetragonal_along_a": 0.326, "polar_along_c": 0.581, "antipolar_along_c": 0.579}, "mean_stress_in_the_plane_GPa": 0.5}, "gap_eV": {"r²SCAN+rVV10": 3.95, "HSE06": 5.01}}}}, "easiest_uniform_route": {"r²SCAN+rVV10": "by the tetragonal structure", "r²SCAN": "by the tetragonal structure", "PBEsol": "by the tetragonal structure", "LDA": "by the tetragonal structure", "HSE06": "by the tetragonal structure"}, "lowest_free_path_found": {"search": "PET-MAD relaxed 14 paths, towards 3 reversed states. The one that was kept, by its r²SCAN+rVV10 top, began as the route by the tetragonal structure, taken as a moving front. It has 2 high summits in PET-MAD, of which r²SCAN+rVV10 refined 1.", "barrier_meV_per_formula_unit": {"r²SCAN+rVV10": 41.5, "r²SCAN": 42.0, "PBEsol": 38.7, "LDA": 33.5, "HSE06": 39.1}, "r²SCAN+rVV10": {"barrier_eV_per_cell": 1.33, "barrier_over_the_lowest_uniform_one": 0.82, "rows_of_oxygen_at_the_top": {"under a fifth of the way": 1, "on their way": 7, "over four fifths of the way": 0}}, "top": {"r²SCAN+rVV10": {"a_b_c_A": [5.204, 5.024, 5.056], "angles_deg": [90.6, 91.0, 90.0], "volume_per_cation_site_A3": 33.04, "by_element": {"Mg": {"coordination": 5.0, "bond_A": 2.093, "bader_charge_e": 1.77}, "Hf": {"coordination": 6.4, "bond_A": 2.124, "bader_charge_e": 2.73}, "O": {"coordination": 3.3, "bond_A": 2.124, "bader_charge_e": -1.38}}, "mean_anion_shifts_from_fluorite_A": {"tetragonal_along_a": 0.267, "polar_along_c": 0.072, "antipolar_along_c": 0.053}, "mean_stress_in_the_plane_GPa": 0.4}, "gap_eV": {"r²SCAN+rVV10": 4.78, "HSE06": 5.93}}}, "changes": {"from": "HfO2 with Mg on 6.25% of the cation sites and compensating vacancies on 3.12% of the O sites, stress-free", "the barrier to uniform reversal by the tetragonal structure, in meV per formula unit": {"r²SCAN+rVV10": 2.7, "r²SCAN": 3.5, "PBEsol": 2.3, "LDA": 2.7, "HSE06": 2.2, "methods_agree_on_the_sign": "yes"}, "the barrier to uniform reversal with the layers changing roles, in meV per formula unit": "Not compared, as the two cases' bands pass by different structures halfway.", "the barrier to uniform reversal across the cation planes, in meV per formula unit": {"r²SCAN+rVV10": 2.9, "r²SCAN": 2.9, "PBEsol": 3.0, "LDA": 3.0, "HSE06": 2.1, "methods_agree_on_the_sign": "yes"}, "the barrier on the lowest free path found, in meV per formula unit": {"r²SCAN+rVV10": 3.3, "r²SCAN": 2.7, "PBEsol": 3.0, "LDA": 0.7, "HSE06": 2.8, "methods_agree_on_the_sign": "too close to tell"}, "the polarisation that reverses by the tetragonal structure, in μC/cm²": {"r²SCAN+rVV10": 0.1, "r²SCAN": 0.0, "PBEsol": 0.0, "LDA": -0.1, "methods_agree_on_the_sign": "too close to tell"}, "the polarisation that reverses across the cation planes, in μC/cm²": {"r²SCAN+rVV10": 0.0, "r²SCAN": 0.1, "PBEsol": 0.0, "LDA": 0.1, "methods_agree_on_the_sign": "too close to tell"}}, "r²SCAN+rVV10_structure_at_the_top_by_the_tetragonal_structure": {"cell_A": [[10.408, 0.0, 0.0], [0.0, 10.047, 0.0], [0.065, -0.04, 10.119]], "fractional_positions": {"Mg": "0.9970 0.0317 0.0150; 0.2470 0.4973 0.2859", "Hf": "0.9907 0.0104 0.5211; 0.0053 0.2420 0.2633; 0.0103 0.2434 0.7714; 0.0015 0.5103 0.0189; 0.9996 0.4863 0.5099; 0.9876 0.7384 0.2781; 0.0223 0.7385 0.7498; 0.2553 0.0145 0.2737; 0.2577 0.0094 0.7780; 0.2488 0.2573 0.0293; 0.2457 0.2573 0.5242; 0.2609 0.5044 0.7723; 0.2494 0.7485 0.0073; 0.2406 0.7580 0.4947; 0.4850 0.0022 0.0274; 0.4871 0.0006 0.5260; 0.5026 0.2539 0.2769; 0.5094 0.2558 0.7729; 0.4823 0.5067 0.0413; 0.4912 0.4991 0.5218; 0.5057 0.7369 0.2866; 0.5225 0.7349 0.7808; 0.7539 0.9986 0.2675; 0.7390 0.0058 0.7662; 0.7414 0.2347 0.0203; 0.7402 0.2496 0.5173; 0.7590 0.4908 0.2629; 0.7720 0.5042 0.7748; 0.7389 0.7380 0.0354; 0.7515 0.7502 0.5256", "O": "0.1418 0.1235 0.1435; 0.1004 0.1133 0.3886; 0.1440 0.1180 0.6411; 0.1122 0.1277 0.8895; 0.0916 0.3809 0.1403; 0.1435 0.3659 0.3973; 0.0990 0.3742 0.6450; 0.1668 0.3731 0.8941; 0.1150 0.6721 0.1265; 0.0985 0.6200 0.3911; 0.1640 0.6285 0.6392; 0.1172 0.6156 0.8816; 0.1466 0.8598 0.3398; 0.0902 0.8614 0.6043; 0.1318 0.8714 0.8816; 0.3955 0.1308 0.1608; 0.3488 0.1237 0.4140; 0.3996 0.1213 0.6654; 0.3533 0.1281 0.9123; 0.3469 0.3901 0.1480; 0.3983 0.3686 0.4026; 0.3493 0.3722 0.6488; 0.4168 0.3827 0.8951; 0.3858 0.6543 0.1433; 0.3597 0.6251 0.3996; 0.4130 0.6214 0.6588; 0.3659 0.6270 0.8991; 0.3089 0.9091 0.1055; 0.3974 0.8842 0.3695; 0.3321 0.8891 0.6153; 0.4075 0.8811 0.8708; 0.6413 0.1075 0.1443; 0.5977 0.1197 0.3965; 0.6424 0.1218 0.6415; 0.5984 0.1129 0.8970; 0.5938 0.3554 0.1222; 0.6506 0.3664 0.3740; 0.5937 0.3645 0.6234; 0.6800 0.3460 0.8587; 0.6323 0.6121 0.1624; 0.6077 0.6234 0.4177; 0.6641 0.6303 0.6632; 0.6172 0.6066 0.9116; 0.5849 0.8566 0.1313; 0.6535 0.8652 0.3835; 0.5958 0.8700 0.6390; 0.6754 0.8590 0.8871; 0.8876 0.1401 0.1370; 0.8500 0.1276 0.3859; 0.8918 0.1413 0.6338; 0.8578 0.1139 0.8843; 0.8381 0.3904 0.1065; 0.9007 0.3799 0.3673; 0.8402 0.3921 0.6152; 0.9251 0.4004 0.8651; 0.8812 0.6231 0.1459; 0.8501 0.6268 0.3907; 0.9096 0.6253 0.6354; 0.8692 0.6584 0.8923; 0.8617 0.8774 0.1322; 0.8957 0.8770 0.4004; 0.8555 0.8770 0.6665"}}, "run_times": ["tighter r²SCAN+rVV10 relaxations of the phases in our DFT code, 6 runs (94 atoms): 53 to 104 s each on 8 vCPUs (AMD EPYC, AMD EPYC 9755).", "one route's r²SCAN+rVV10 relaxations and elastic bands in our DFT code, with starts and steps from PET-MAD, 4 runs (94 atoms): 705 to 2,377 s each on 8 vCPUs (AMD EPYC 9755).", "a search for paths with PET-MAD, and its r²SCAN+rVV10 saddles in our DFT code, 2 runs (94 atoms): 1,231 to 1,449 s each on 16 vCPUs (Intel Xeon 6975P-C).", "r²SCAN+rVV10 single points in our DFT code, with a search for lower electronic states and Bader charges (94 atoms): 2,235 s on 8 vCPUs (AMD EPYC 9755).", "the phases, bands and saddle relaxed again in r²SCAN, in our DFT code, with steps from PET-MAD (94 atoms): 2,884 s on 8 vCPUs (AMD EPYC 9755).", "tighter r²SCAN relaxations of the phases in our DFT code (94 atoms): 381 s on 8 vCPUs (AMD EPYC 9755).", "r²SCAN single points in our DFT code, with a search for lower electronic states (94 atoms): 1,286 s on 8 vCPUs (AMD EPYC 9755).", "the phases, bands and saddle relaxed again in PBEsol, in our DFT code, with steps from PET-MAD (94 atoms): 2,155 s on 8 vCPUs (AMD EPYC 9755).", "tighter PBEsol relaxations of the phases in our DFT code (94 atoms): 288 s on 8 vCPUs (AMD EPYC 9755).", "PBEsol single points in our DFT code, with a search for lower electronic states (94 atoms): 333 s on 8 vCPUs (AMD EPYC 9755).", "the phases, bands and saddle relaxed again in LDA, in our DFT code, with steps from PET-MAD (94 atoms): 2,777 s on 8 vCPUs (AMD EPYC 9755).", "tighter LDA relaxations of the phases in our DFT code (94 atoms): 289 s on 8 vCPUs (AMD EPYC 9755).", "LDA single points in our DFT code, with a search for lower electronic states (94 atoms): 231 s on 8 vCPUs (AMD EPYC 9755).", "HSE06 single points in our DFT code, with a search for lower electronic states (94 atoms): 76 s on one H100.", "r²SCAN+rVV10 single points in our DFT code, with a search for lower electronic states and Berry phases (94 atoms): 3,621 s on 8 vCPUs (AMD EPYC 9755).", "r²SCAN single points in our DFT code, with a search for lower electronic states and Berry phases (94 atoms): 3,259 s on 8 vCPUs (AMD EPYC 9755).", "PBEsol single points in our DFT code, with a search for lower electronic states and Berry phases (94 atoms): 882 s on 8 vCPUs (AMD EPYC 9755).", "LDA single points in our DFT code, with a search for lower electronic states and Berry phases (94 atoms): 820 s on 8 vCPUs (AMD EPYC 9755)."]}